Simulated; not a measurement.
{"formula": "TiP4O12", "space_group": "C2/c", "property": "orbital make-up of the electronic states", "method": {"name": "r²SCAN, with Löwdin's projections of the states", "program": "our DFT code", "known_error": "In our tests on 61 crystals, our DFT code and VASP agreed within 0.05 eV on a centre and 1 point on a share nine times in ten, but another choice of orbitals often changes a share by 10 to 60% of itself, and typically moves a centre by 0.1 eV, or by 0.3 for an early metal's d and 0.7 for a metal's p."}, "notes": ["Our DFT code projects the states on free atoms' orbitals, made orthogonal by Löwdin's method, and our own script averages over energy, so counts and shares are approximate.", "A shell's centre is the mean energy of the middle 80% of its filled states, over all its element's atoms, and its marks are the means around their 10% and 90% points. Its count includes its share of the bonds, so a formally empty shell has one too.", "Energies are from the valence-band top, and states are counted down to −12 eV. A shell may have gaps between its marks, so its centre is a mean and needn't be a level. Weight in a distant band can pull a mark far out, and the centre too.", "The shares of the highest filled and the lowest empty state are means over any states that are degenerate with them. Those within 0.3 eV can differ, since a flatter band nearby can outweigh that state.", "The rest of the states lies in shells that aren't named, such as most elements' outer s, or in no orbital, as between the atoms. Most metals' empty p shells aren't projected on, so their neighbours' counts and shares take in part of that weight.", "The remaining notes are on the crystal's structure and ground state.", "The gap in r²SCAN is typically 20 to 30% too narrow, by our tests."], "caution": "Some of these results are doubtful; see the notes after them.", "values": {"filled_shells": {"Ti 3d": {"electrons_per_atom": 1.9, "centre_eV": -4.63, "lower_mark_eV": -7.3, "upper_mark_eV": -2.0}, "P 3p": {"electrons_per_atom": 1.1, "centre_eV": -6.35, "lower_mark_eV": -10.6, "upper_mark_eV": -1.8}, "O 2p": {"electrons_per_atom": 4.9, "centre_eV": -3.64, "lower_mark_eV": -8.1, "upper_mark_eV": -1.0}}, "shares_within_0.3_eV_of_the_valence_band_top_percent": {"O 2p": 91, "P 3p": 5, "Ti 3d": 1, "the rest": 4}, "shares_within_0.3_eV_of_the_conduction_band_bottom_percent": {"Ti 3d": 82, "O 2p": 13, "P 3p": 2, "the rest": 3}, "shares_of_the_highest_filled_state_percent": {"O 2p": 91, "P 3p": 5, "Ti 3d": 1, "the rest": 3}, "shares_of_the_lowest_empty_state_percent": {"Ti 3d": 83, "O 2p": 9, "P 3p": 5, "the rest": 3}}, "structure": {"cell": {"a": 11.806, "b": 8.191, "c": 9.799, "beta": 116.92}, "sites": [["Ti", "4c", 0.25, 0.25, 0], ["P", "8f", -0.0086, 0.2422, 0.0282], ["P", "8f", 0.1812, 0.0057, 0.6959], ["O", "8f", 0.0324, 0.3875, 0.4058], ["O", "8f", 0.057, 0.0967, 0.1547], ["O", "8f", 0.0715, 0.2429, 0.9413], ["O", "8f", 0.1409, 0.1545, 0.5818], ["O", "8f", 0.228, 0.0693, 0.8556], ["O", "8f", 0.2267, 0.4037, 0.8354]], "relaxed_in": "r²SCAN", "starting_structure": "a calculated one from the Materials Project"}, "ground_state": {"method": "r²SCAN", "program": "our DFT code", "energy_above_hull_meV_per_atom": 45, "magnetic_order": "none"}, "notes_on_the_results": {"notes": ["What a shell has below the lowest energy that is counted, as in the 2s bands of N, O and F, is left out, so its count can be short. That limit may run through a band here, so the marks and centres of P 3p may depend on it.", "The remaining notes are on the crystal's structure and ground state.", "Another structure of this formula, one from the Materials Project in space group Pbcn, lies 28 meV per atom below the crystal."]}, "run_times": {"this_property": ["Our DFT code, r²SCAN single point with density of states (34 atoms, 4×4×4 k-mesh, 9×9×9 k-mesh for the density of states): 2.7 min on 16 vCPUs (Intel Xeon)."]}}